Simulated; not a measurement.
{"formula": "LiMgRhF6", "space_group": "P4_2nm", "property": "orbital make-up of the electronic states", "method": {"name": "r²SCAN, with Löwdin's projections of the states", "program": "our DFT code", "known_error": "In our tests on 61 crystals, our DFT code and VASP agreed within 0.05 eV on a centre and 1 point on a share nine times in ten, but another choice of orbitals often changes a share by 10 to 60% of itself, and typically moves a centre by 0.1 eV, or by 0.3 for an early metal's d and 0.7 for a metal's p."}, "notes": ["Our DFT code projects the states on free atoms' orbitals, made orthogonal by Löwdin's method, and our own script averages over energy, so counts and shares are approximate.", "A shell's centre is the mean energy of the middle 80% of its filled states, over all its element's atoms, and its marks are the means around their 10% and 90% points. Its count includes its share of the bonds, so a formally empty shell has one too.", "What a shell has below the lowest energy that is counted, as in the 2s bands of N, O and F, is left out, so its count can be short.", "Energies are from the valence-band top, and states are counted down to −12 eV. A shell may have gaps between its marks, so its centre is a mean and needn't be a level. Weight in a distant band can pull a mark far out, and the centre too.", "The shares of the highest filled and the lowest empty state are means over any states that are degenerate with them. Those within 0.3 eV can differ, since a flatter band nearby can outweigh that state.", "The rest of the states lies in shells that aren't named, such as most elements' outer s, or in no orbital, as between the atoms. Most metals' empty p shells aren't projected on, so their neighbours' counts and shares take in part of that weight.", "The remaining notes are on the crystal's structure and ground state.", "In our tests on compounds of Rh, Ir, Pd, Pt or Au with oxygen or a halogen, the gap in r²SCAN was typically 30 to 50% narrower than HSE06's, which may itself be too wide."], "values": {"filled_shells": {"Rh 4d": {"electrons_per_atom": 7.0, "centre_eV": -1.77, "lower_mark_eV": -6.1, "upper_mark_eV": -0.1}, "F 2p": {"electrons_per_atom": 5.7, "centre_eV": -4.32, "lower_mark_eV": -6.1, "upper_mark_eV": -2.8}}, "shares_within_0.3_eV_of_the_valence_band_top_percent": {"Rh 4d": 75, "F 2p": 24, "the rest": 1}, "shares_within_0.3_eV_of_the_conduction_band_bottom_percent": {"Rh 4d": 67, "F 2p": 27, "the rest": 5}, "shares_of_the_highest_filled_state_percent": {"Rh 4d": 74, "F 2p": 24, "the rest": 1}, "shares_of_the_lowest_empty_state_percent": {"Rh 4d": 69, "F 2p": 24, "the rest": 7}}, "structure": {"cell": {"a": 4.637, "c": 9.144}, "sites": [["Li", "2a", 0, 0, 0], ["Mg", "2a", 0, 0, 0.3309], ["Rh", "2a", 0, 0, 0.6664], ["F", "4c", 0.1943, 0.1943, 0.4995], ["F", "4c", 0.1978, 0.1978, 0.1674], ["F", "4c", 0.1976, 0.1976, 0.8311]], "relaxed_in": "r²SCAN", "starting_structure": "a calculated one from the Alexandria database"}, "ground_state": {"method": "r²SCAN", "program": "our DFT code", "energy_above_hull_meV_per_atom": 0, "magnetic_order": "none"}, "run_times": {"this_property": ["Our DFT code, r²SCAN single point with density of states (18 atoms, 108 k-points, 864-point k-mesh for the density of states): 29 s on 16 vCPUs (Intel Xeon)."]}}